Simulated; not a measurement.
{"formula": "TeSe2", "space_group": "C2", "property": "effective masses", "method": {"name": "r²SCAN+rVV10 without spin–orbit coupling or phonons, as the bare bands' conductivity masses, averaged over each edge's carriers at 300 K", "program": "The DFT code and BoltzTraP2 26.3.1", "known_error": "In our tests against HSE06 with spin–orbit coupling, r²SCAN's mean masses were 8% off for the electrons of 12 semiconductors and 13% off for the holes of nine, which were mostly too light."}, "notes": ["A carrier's mass is the harmonic mean over directions.", "The distance to the next band is the least at one k-point, among the states within 0.1 eV of the edge.", "Spin–orbit coupling on its heavy atoms can change the masses markedly.", "Coordinates of k are in the reciprocal axes of the conventional cell.", "The remaining notes are on the crystal's structure and ground state.", "Without spin–orbit coupling, a narrow gap in r²SCAN+rVV10 of a compound of Sb, Te, Hg or Tl can be too wide as well as too narrow."], "structure": {"cell": {"a": 7.596, "b": 4.258, "c": 5.346, "beta": 91.08}, "sites": [["Te", "2a", 0, 0, 0], ["Se", "4c", 0.1157, 0.6172, 0.6599]], "relaxed_in": "r²SCAN+rVV10", "starting_structure": "a calculated one from the Alexandria database"}, "values": {"electron_mass_mₑ": 0.16, "electron_masses_by_direction_mₑ": {"at 25° from [101]": 0.1, "at 5° from [10−1]": 0.21, "along b": 0.24}, "electron_density_of_states_mass_mₑ": 0.25, "effective_density_of_conduction_states_at_300_K_per_cm3": 3.2e+18, "conduction_bottom_at": "near k = (0.99, 0.33, −0.5)", "distance_to_the_next_conduction_band_eV": 1.56, "hole_mass_mₑ": 0.31, "hole_masses_by_direction_mₑ": {"at 7° from the normal to the ab plane": 0.21, "along b": 0.39, "at 7° from a": 0.47}, "hole_density_of_states_mass_mₑ": 1.9, "effective_density_of_valence_states_at_300_K_per_cm3": 6.4e+19, "valence_top_at": "near k = (0.83, 0.36, 0.45)", "distance_to_the_next_valence_band_eV": 0.03}, "ground_state": {"method": "r²SCAN+rVV10", "program": "dft", "energy_above_hull_meV_per_atom": 0, "magnetic_order": "none"}, "notes_on_the_results": {"notes": ["The interpolation failed our checks on a uniform k-mesh of 640 points, so these masses are from one of 1,638, with any finer points near the band edges.", "The remaining notes are on the crystal's structure and ground state.", "The crystal's relaxation began in space group P1 with 3 atoms in the primitive cell, and ended within 0.03 Å of the higher symmetry of space group C2."]}, "run_times": {"this_property": ["r²SCAN+rVV10 single point with band energies, 9 runs (3 atoms, 252 k-points): from 11 s (bands at 2 k-points) to 23 s (bands at 320 k-points) on 4 vCPUs (AMD EPYC), summing to 2.6 min.", "r²SCAN+rVV10 single point with band energies, 3 runs (3 atoms, 252 k-points): from 11 s (bands at 753 k-points) to 14 s (bands at 820 k-points) on 16 vCPUs (AMD EPYC), summing to 37 s.", "BoltzTraP2, band interpolation and Boltzmann transport (3 atoms, 4 bands, 770 irreducible k-points): 27 s on 4 vCPUs (AMD EPYC).", "BoltzTraP2, band interpolation and Boltzmann transport (3 atoms, 4 bands, 2,320 irreducible k-points): 1.8 min on 32 vCPUs (AMD EPYC).", "Together these used 80 vCPU-minutes."]}}